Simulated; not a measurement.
{"film": "amorphous In–Ga–Zn oxide (In:Ga:Zn = 1:4:1)", "defect": "one added H", "series": "Added H atoms in amorphous In–Ga–Zn oxide (In:Ga:Zn = 1:4:1), from site to site", "method": "Plane-wave PAW DFT in our DFT code, at the one k-point (¼, ¼, ¼) and at the film's own fixed lattice. r²SCAN found the structures, with the middle of a smooth cutoff at 330 eV in the searches and then at 540 eV. HSE06, DD-PBE0 and HISS are single points at those structures, at 510 eV. DD-PBE0 has 1/ε∞ = 0.294 of exact exchange, by the film's calculated ε∞, and HISS is a double range-separated hybrid. An even number of electrons was relaxed without spin, and then tested for a lower magnetic state in r²SCAN, but in the hybrids only at saddles with a narrow gap. \"HSE06, relaxed\" is no single point, but has each structure converged again in HSE06. At each charge DFT relaxed starting structures about the site, and for a full shell that stayed there a learned potential proposed more. The lowest form at the site was taken, which needn't be the lowest in the cell. Where hops were searched, it then settled, step by step, into any lower minimum that it reaches with its electrons kept, either over less than 0.2 eV or, if that minimum is no hop away, by a way no higher than its lowest hop. Values are for the settled form unless they say otherwise. H was searched throughout one sphere, of radius 3.5 Å about an O, so its forms lie at different places. At +1 it's a hydroxyl. At −1 it was searched as H⁻ on metal, and separately as a hydroxyl beside two electrons that metals trap within 4.2 Å of the H, and a level takes the lower of those in each method unless it says otherwise. That second search mostly began by drawing two metals together as the O between them made way. It had no learned potential, hops or settling, so how fast its form arises is unknown, and charge 0 wasn't started from it. A hop moves an O or H by over 1.5 Å to another site, or changes what an H is bonded to. It keeps any trapped electrons at every minimum and saddle on its way, and in r²SCAN has a barrier back of at least 0.15 eV. Its barrier is r²SCAN's highest saddle over the start, with no zero-point energy or correction for images. Where it has several, those within 0.1 eV of that one were tested too, and some lower ones, as where its prefactor is large. Its rate adds the waiting time over any of them that lengthens the wait by a quarter or more in some method. An untested one may still be the slowest. A rate is along that one way, and counts no time in any minimum but the start. A hop's end may fall further. A single hop may be undone, so these aren't the activation energies of diffusion. Climbing-image nudged elastic bands (NEBs) ran towards the likeliest neighbouring minima. A saddle was sought at each hump, and any that converged was relaxed down both sides, until saddles, or NEBs with no hump, joined the two ends, or a few rounds had run. The lowest hops found are given, with each sort of end in turn. Rates are from harmonic transition-state theory with quantum modes and no thermal expansion, times Skodje and Truhlar's tunnelling factor for a parabolic barrier. A prefactor is one saddle's rate divided by exp(−barrier/kT), so it includes the zero-point energy, which the barrier leaves out. Every method's rate has r²SCAN's prefactor, in which any other mode within 15 cm⁻¹ of zero counts as 15. The modes are the whole cell's, at the lower cutoff. Structures and charges are r²SCAN's. In, Ga and Zn count as bonded to O within 2.65, 2.35 and 2.5 Å, and to H within 2.45, 2.2 and 2.25. A bond to O is broken or made if it passes that by 0.15 Å on both sides. Coordinates are in Å from the O, the vacant site, the H or the middle of two H.", "film's_making": "The film is modelled by 8 cubic, periodic and stoichiometric cells of 174 atoms, with no surface and no hydrogen of their own. A learned potential cooled each from a melt, at 10 K/ps from 1,900 to 700 K, at no pressure. r²SCAN relaxed the cells to zero pressure, though a cube keeps a shear stress of about 1 GPa, and aged them: it put a vacancy (neutral, and +2) or a proton at each O, or a hydride beside each metal atom, relaxed, undid that and relaxed again, and kept any form that was over 0.04 eV lower with no O–O or metal–metal bond. A wider search can still find lower ones. A sputtered or ALD film isn't made so, and its structure may differ.", "known_errors": "At 34 sites r²SCAN's search was repeated with twice the effort and another seed. Of their 50 lowest barriers, 37 stayed within 0.05 eV. The rest moved by a median of 24%, and three several-fold, mostly as the defect began in another form. At the full cutoff and with opposite finite differences, 12 hops' r²SCAN prefactors moved by 0.08 of a decade (root mean square; 20%), but the harmonic approximation itself wasn't tested. Converged again in cells eight times as large, in r²SCAN at the lower cutoff, 61 barriers moved by 0.10 eV (root mean square; 12% of their mean), and most where the defect rearranges the film widely. Nine more had saddles whose filled level lay over r²SCAN's conduction edge or within 0.3 eV of it, and at least four of those ionised. Even with their electrons kept at the defect, the nine fell by 25% on average (17% in HSE06 at those structures), and two by over 75%. At the same structures, 31 r²SCAN barriers differed in VASP by 0.05 eV (root mean square; 6%). Against the RPA at the same structures, 36 barriers of defects with H were on average 12% lower in r²SCAN, and 7 to 8% in HSE06 and DD-PBE0, while HISS's scattered by 12%. For 24 of bare vacancies, the root mean square difference was 5% in HSE06 and DD-PBE0, 10% in r²SCAN and 14% in HISS. ", "lab_check": "We found no measurement of single hops in a film, or of H⁻'s, so only H⁺'s long-range diffusion was tested. For H⁺ in crystalline In₂O₃, HSE06's diffusivity at 450 °C was 6 times the measured one, within our bar of 30 times, but its activation energy was 44% (0.21 eV) too high, which misses our bar of 25%. In amorphous InGaZnO₄, HSE06's diffusivity (a geometric mean of eight cells) was off from four measured ones by a factor of 12 (from the logarithms' root mean square), within the bar of 30, being about 12 times too low at 100 °C and 19 times too high at 400. Its activation energy was 54% (0.44 eV) over the slope through those four, which misses the bar of 25%, and the other methods' were 46 to 68% over. The search was widened after the first comparison, in which HSE06 had a factor of 14 and 61%. The four are from one study, by way of a later paper's figure, of films rich in H whose ratio we took to be 1:1:1, and don't lie on one line: deuterium's slope up to 200 °C is 0.89 eV, and H's from 300 °C is 1.29. In crystalline ZnO, where we set no bar as measured slopes disagree, HSE06's diffusivity at 300 °C was about 85 times two measured ones, which traps may lower. Models of films' anneals and transistors' drift that were built on like calculations have missed their tests against measurements.", "cell": {"atoms": "In12 Ga48 Zn12 O102", "side_Å": 12.8, "film's_density_g/cm³": 5.53}, "site": "cell 8, site 82, an O that was chosen at random, apart from its cell's others", "charges": [{"charge": "+1", "start": {"hydrogen_is": "a hydroxyl", "hydrogen": [{"nearest_O_Å": 1.003, "next_O_Å": 1.6, "between_those_O_Å": 2.56, "nearest_O's_metals": "Ga at 1.93 Å (4 O), Ga at 1.98 Å (5 O)", "Bader_charge_e": 0.63}]}, "search": "19 relaxations at neighbouring places, 30 NEBs and 27 saddles, after pooling with another search in this cell", "hops": [{"hop": "the proton moves to another O", "saddles_on_the_way": 4, "at_the_highest": "H turns on its O", "H_moves_Å": [4.25], "film's_change": {"furthest_move": "Ga by 0.62 Å", "move_over_0.5_Å": "1 Ga and 1 O", "bonds_broken": "3 Ga–O", "bonds_made": "1 Ga–O"}, "saddle": {"its_unstable_mode_moves_most": "H", "hydrogen": [{"nearest_O_Å": 0.972, "next_O_Å": 2.02, "between_those_O_Å": 2.81, "nearest_O's_metals": "Ga at 1.83 Å (4 O), In at 2.24 Å (5 O)", "Bader_charge_e": 0.6}], "atoms_within_3.5_Å_of_the_moving_H_xyz": "H 0.00 0.00 0.00; O 0.69 -0.26 -0.63; O -0.23 0.01 2.01; Ga -0.92 -1.51 1.29; Ga 1.45 1.33 -1.14; O -1.94 -1.28 -0.24; O -1.89 1.54 -0.66; In 1.26 -2.39 -1.06; O 0.23 -2.88 0.71; Ga 1.44 0.17 2.69; Ga -1.35 1.49 -2.40; O 1.31 2.90 -0.13; Ga -1.74 -1.72 -2.05; O 0.43 1.89 -2.58; O 2.92 -0.10 1.64; O -0.05 -2.19 -2.66; In -3.48 0.22 -0.04; Zn -1.81 2.91 0.63", "imaginary_wavenumber_cm⁻¹": 481}, "end": {"hydrogen_is": "a hydroxyl", "hydrogen": [{"nearest_O_Å": 0.982, "next_O_Å": 1.81, "between_those_O_Å": 2.64, "nearest_O's_metals": "Ga at 1.84 Å (4 O), In at 2.26 Å (5 O)", "Bader_charge_e": 0.6}]}, "end_over_the_start_eV": {"r²SCAN": 0.59, "HSE06": 0.58, "DD-PBE0": 0.56, "HISS": 0.49, "HSE06, relaxed": 0.58}, "barrier_eV": {"r²SCAN": 0.81, "HSE06": 0.79, "DD-PBE0": 0.76, "HISS": 0.67, "HSE06, relaxed": 0.79}, "barrier's_range_across_methods": {"eV": 0.14, "percent_of_their_mean": 18}, "zero-point_change_eV": -0.01, "other_saddles_that_slow_it": [{"over_r²SCAN's_highest_eV": {"r²SCAN": -0.04, "HSE06": -0.05, "DD-PBE0": -0.05, "HISS": -0.06}, "imaginary_wavenumber_cm⁻¹": 281, "zero-point_change_eV": 0.0, "prefactor_THz": {"100 °C": 21.0, "250 °C": 25.0, "400 °C": 28.0}}], "rates": {"100 °C": {"prefactor_THz": 110.0, "log10_of_the_rate_per_second": {"r²SCAN": 2.7, "HSE06": 3.1, "DD-PBE0": 3.4, "HISS": 4.7, "HSE06, relaxed": 3.0}, "range_in_decades": 2.0, "H's_rate_over_D's": 1.2}, "250 °C": {"prefactor_THz": 120.0, "log10_of_the_rate_per_second": {"r²SCAN": 5.8, "HSE06": 6.1, "DD-PBE0": 6.3, "HISS": 7.3, "HSE06, relaxed": 6.1}, "range_in_decades": 1.5, "H's_rate_over_D's": 1.2}, "400 °C": {"prefactor_THz": 140.0, "log10_of_the_rate_per_second": {"r²SCAN": 7.5, "HSE06": 7.8, "DD-PBE0": 7.9, "HISS": 8.7, "HSE06, relaxed": 7.7}, "range_in_decades": 1.2, "H's_rate_over_D's": 1.2}}, "notes": ["Its rates, and H's over D's (in r²SCAN), count the other saddle given too, while the barrier and the prefactor beside them are those of r²SCAN's highest alone. A height over it is from single points at both saddles, as the search left them, with spin tested only at a narrow gap. Relaxed HSE06 takes HSE06's."]}, {"hop": "the proton moves to another O", "saddles_on_the_way": 4, "H_moves_Å": [3.77], "film's_change": {"furthest_move": "Ga by 0.71 Å", "move_over_0.5_Å": "1 Ga and 1 O", "bonds_broken": "3 Ga–O and 1 Zn–O", "bonds_made": "1 Ga–O"}, "saddle": {"its_unstable_mode_moves_most": "H", "hydrogen": [{"nearest_O_Å": 1.006, "next_O_Å": 1.62, "between_those_O_Å": 2.5, "nearest_O's_metals": "Ga at 1.87 Å (4 O), Ga at 1.90 Å (4 O)", "Bader_charge_e": 0.61}], "atoms_within_3.5_Å_of_the_moving_H_xyz": "H 0.00 0.00 0.00; O -0.32 -0.24 0.92; O 0.33 -0.62 -1.46; Ga -1.17 -1.73 0.09; Ga 1.28 -0.07 1.88; Ga 1.05 0.93 -2.02; O 2.71 -0.32 0.77; O 0.98 2.60 -1.08; O 1.28 1.88 2.01; O -2.26 1.32 -1.63; O -2.35 -1.55 -1.28; O -0.06 -3.16 -0.34; O -1.46 2.43 1.46; In 0.99 -2.55 -2.09; Zn -2.16 2.68 -0.34; O 2.85 0.77 -1.83", "imaginary_wavenumber_cm⁻¹": 168}, "end": {"hydrogen_is": "a hydroxyl", "hydrogen": [{"nearest_O_Å": 1.008, "next_O_Å": 1.62, "between_those_O_Å": 2.56, "nearest_O's_metals": "Ga at 1.87 Å (4 O), Ga at 1.92 Å (5 O)", "Bader_charge_e": 0.63}]}, "end_over_the_start_eV": {"r²SCAN": 0.37, "HSE06": 0.36, "DD-PBE0": 0.35, "HISS": 0.28, "HSE06, relaxed": 0.35}, "barrier_eV": {"r²SCAN": 0.88, "HSE06": 0.85, "DD-PBE0": 0.84, "HISS": 0.78, "HSE06, relaxed": 0.85}, "barrier's_range_across_methods": {"eV": 0.1, "percent_of_their_mean": 12}, "zero-point_change_eV": -0.02, "other_saddles_that_slow_it": [{"over_r²SCAN's_highest_eV": {"r²SCAN": -0.11, "HSE06": -0.11, "DD-PBE0": -0.13, "HISS": -0.17}, "imaginary_wavenumber_cm⁻¹": 281, "zero-point_change_eV": 0.0, "prefactor_THz": {"100 °C": 21.0, "250 °C": 25.0, "400 °C": 28.0}}], "rates": {"100 °C": {"prefactor_THz": 60.0, "log10_of_the_rate_per_second": {"r²SCAN": 1.9, "HSE06": 2.3, "DD-PBE0": 2.4, "HISS": 3.2, "HSE06, relaxed": 2.2}, "range_in_decades": 1.4, "H's_rate_over_D's": 1.2}, "250 °C": {"prefactor_THz": 61.0, "log10_of_the_rate_per_second": {"r²SCAN": 5.2, "HSE06": 5.5, "DD-PBE0": 5.7, "HISS": 6.2, "HSE06, relaxed": 5.5}, "range_in_decades": 1.0, "H's_rate_over_D's": 1.2}, "400 °C": {"prefactor_THz": 61.0, "log10_of_the_rate_per_second": {"r²SCAN": 7.1, "HSE06": 7.3, "DD-PBE0": 7.4, "HISS": 7.9, "HSE06, relaxed": 7.3}, "range_in_decades": 0.8, "H's_rate_over_D's": 1.1}}, "notes": ["Its rates, and H's over D's (in r²SCAN), count the other saddle given too, while the barrier and the prefactor beside them are those of r²SCAN's highest alone. A height over it is from single points at both saddles, as the search left them, with spin tested only at a narrow gap. Relaxed HSE06 takes HSE06's."]}, {"hop": "the proton moves to another O", "saddles_on_the_way": 3, "at_the_highest": "H turns on its O", "H_moves_Å": [4.39], "film's_change": {"furthest_move": "Ga by 0.80 Å", "move_over_0.5_Å": "1 Ga, 1 Zn and 1 O", "bonds_broken": "3 Ga–O and 1 Zn–O", "bonds_made": "1 Ga–O"}, "saddle": {"its_unstable_mode_moves_most": "H", "hydrogen": [{"nearest_O_Å": 0.965, "next_O_Å": 2.04, "between_those_O_Å": 2.86, "nearest_O's_metals": "Ga at 1.87 Å (4 O), Ga at 1.95 Å (5 O)", "Bader_charge_e": 0.6}], "atoms_within_3.5_Å_of_the_moving_H_xyz": "H 0.00 0.00 0.00; O -0.72 -0.38 0.52; O 1.46 1.43 0.07; O 1.49 -1.04 -1.02; Zn 0.61 0.35 -2.10; Ga 0.00 -1.78 1.68; Ga -2.53 0.07 0.40; Ga 1.26 1.30 1.89; O 1.35 -0.48 2.32; O -1.02 -0.36 -2.70; Ga 3.03 -0.19 -0.48; O -1.15 2.45 -1.59; O -0.39 -3.13 0.37; O -2.38 1.75 1.23", "imaginary_wavenumber_cm⁻¹": 329}, "end": {"hydrogen_is": "a hydroxyl", "hydrogen": [{"nearest_O_Å": 0.993, "next_O_Å": 1.65, "between_those_O_Å": 2.59, "nearest_O's_metals": "Ga at 1.88 Å (4 O), Ga at 1.99 Å (5 O)", "Bader_charge_e": 0.61}]}, "end_over_the_start_eV": {"r²SCAN": 0.84, "HSE06": 0.85, "DD-PBE0": 0.86, "HISS": 0.82, "HSE06, relaxed": 0.86}, "barrier_eV": {"r²SCAN": 1.01, "HSE06": 1.0, "DD-PBE0": 1.0, "HISS": 0.91, "HSE06, relaxed": 1.01}, "barrier's_range_across_methods": {"eV": 0.09, "percent_of_their_mean": 9}, "zero-point_change_eV": -0.01, "other_saddles_that_slow_it": [{"over_r²SCAN's_highest_eV": {"r²SCAN": -0.05, "HSE06": -0.01, "DD-PBE0": 0.01, "HISS": 0.06}, "imaginary_wavenumber_cm⁻¹": 143, "zero-point_change_eV": -0.02, "prefactor_THz": {"100 °C": 14.0, "250 °C": 15.0, "400 °C": 15.0}}], "rates": {"100 °C": {"prefactor_THz": 29.0, "log10_of_the_rate_per_second": {"r²SCAN": -0.3, "HSE06": -0.5, "DD-PBE0": -0.5, "HISS": -0.1, "HSE06, relaxed": -0.6}, "range_in_decades": 0.5, "H's_rate_over_D's": 1.2}, "250 °C": {"prefactor_THz": 33.0, "log10_of_the_rate_per_second": {"r²SCAN": 3.6, "HSE06": 3.4, "DD-PBE0": 3.4, "HISS": 3.7, "HSE06, relaxed": 3.4}, "range_in_decades": 0.3, "H's_rate_over_D's": 1.1}, "400 °C": {"prefactor_THz": 37.0, "log10_of_the_rate_per_second": {"r²SCAN": 5.7, "HSE06": 5.6, "DD-PBE0": 5.5, "HISS": 5.8, "HSE06, relaxed": 5.5}, "range_in_decades": 0.3, "H's_rate_over_D's": 1.1}}, "notes": ["Its rates, and H's over D's (in r²SCAN), count the other saddle given too, while the barrier and the prefactor beside them are those of r²SCAN's highest alone. A height over it is from single points at both saddles, as the search left them, with spin tested only at a narrow gap. Relaxed HSE06 takes HSE06's."]}, {"hop": "the proton moves to another O", "saddles_on_the_way": 1, "H_moves_Å": [2.71], "film's_change": {"furthest_move": "Ga by 0.56 Å", "move_over_0.5_Å": "1 Ga and 1 O", "bonds_broken": "2 Ga–O", "bonds_made": "1 Ga–O"}, "saddle": {"its_unstable_mode_moves_most": "H", "hydrogen": [{"nearest_O_Å": 1.203, "next_O_Å": 1.26, "between_those_O_Å": 2.46, "nearest_O's_metals": "Ga at 1.90 Å (4 O), Zn at 2.07 Å (4 O), Ga at 2.20 Å (6 O)", "Bader_charge_e": 0.62}], "atoms_within_3.5_Å_of_the_moving_H_xyz": "H 0.00 0.00 0.00; O 0.85 0.24 -0.81; O -0.83 -0.29 0.90; Ga 0.52 -0.18 2.18; Zn 0.08 -1.33 -1.91; O -1.04 2.30 -0.16; O 1.32 1.42 1.87; Ga -1.82 -1.85 0.75; Ga 0.06 1.93 -1.96; Ga 0.55 2.66 0.77; O -1.17 -2.47 -0.85; Ga 2.71 -0.02 -1.10; O -0.52 0.36 -2.95; O 1.73 -1.52 2.03; O 1.31 3.00 -0.90", "imaginary_wavenumber_cm⁻¹": 928}, "end": {"hydrogen_is": "a hydroxyl", "hydrogen": [{"nearest_O_Å": 0.978, "next_O_Å": 1.82, "between_those_O_Å": 2.77, "nearest_O's_metals": "Ga at 1.88 Å (4 O), Zn at 2.04 Å (4 O)", "Bader_charge_e": 0.6}]}, "end_over_the_start_eV": {"r²SCAN": 0.38, "HSE06": 0.41, "DD-PBE0": 0.4, "HISS": 0.33, "HSE06, relaxed": 0.41}, "barrier_eV": {"r²SCAN": 1.14, "HSE06": 1.21, "DD-PBE0": 1.24, "HISS": 1.24, "HSE06, relaxed": 1.22}, "barrier's_range_across_methods": {"eV": 0.1, "percent_of_their_mean": 8}, "zero-point_change_eV": -0.14, "rates": {"100 °C": {"prefactor_THz": 2900.0, "log10_of_the_rate_per_second": {"r²SCAN": 0.1, "HSE06": -0.9, "DD-PBE0": -1.3, "HISS": -1.3, "HSE06, relaxed": -1.0}, "range_in_decades": 1.4, "H's_rate_over_D's": 4.7}, "250 °C": {"prefactor_THz": 810.0, "log10_of_the_rate_per_second": {"r²SCAN": 3.9, "HSE06": 3.2, "DD-PBE0": 3.0, "HISS": 3.0, "HSE06, relaxed": 3.2}, "range_in_decades": 1.0, "H's_rate_over_D's": 2.9}, "400 °C": {"prefactor_THz": 430.0, "log10_of_the_rate_per_second": {"r²SCAN": 6.1, "HSE06": 5.6, "DD-PBE0": 5.4, "HISS": 5.4, "HSE06, relaxed": 5.5}, "range_in_decades": 0.8, "H's_rate_over_D's": 2.3}}}]}, {"charge": "−1", "start": {"hydrogen_is": "H on metal", "hydrogen": [{"nearest_O_Å": 2.34, "its_metals": "Ga at 1.63 Å (4 O), Zn at 1.80 Å (3 O)", "Bader_charge_e": -0.45}]}, "search": "22 relaxations at neighbouring places, 20 NEBs and 24 saddles", "ionising": "It can give electrons to the conduction band, as it becomes a hydroxyl. In r²SCAN the lowest such way found has its top 1.16 eV over the start. That is only an upper bound, and has no rate, since the band lies well over its true edge at this k-point.", "hops": [{"hop": "H moves among the metals", "saddles_on_the_way": 2, "H_moves_Å": [2.88], "film's_change": {"furthest_move": "O by 1.17 Å", "move_over_0.5_Å": "6 O, 2 Ga and 3 Zn", "bonds_broken": "3 Ga–O and 2 Zn–O", "bonds_made": "1 In–O, 3 Ga–O and 2 Zn–O"}, "saddle": {"its_unstable_mode_moves_most": "H", "hydrogen": [{"nearest_O_Å": 2.338, "its_metals": "Ga at 1.56 Å (4 O), Ga at 1.87 Å (4 O)", "Bader_charge_e": -0.42}], "atoms_within_3.5_Å_of_the_moving_H_xyz": "H 0.00 0.00 0.00; Ga 1.46 0.51 0.20; Ga -0.92 1.07 -1.23; O 1.60 -1.23 1.18; O -1.94 1.31 0.29; O -1.46 -1.65 0.90; O 0.80 1.76 -1.44; O -1.54 -0.63 -1.84; Ga -1.31 -2.17 -0.88; Ga -0.19 -1.85 2.25; O 1.57 2.22 1.05; O 0.40 -2.66 -1.47; Zn -1.45 2.42 1.71; O 3.29 0.40 0.11; In -3.14 -0.28 1.06; O 0.02 -0.38 3.39", "imaginary_wavenumber_cm⁻¹": 61}, "end": {"hydrogen_is": "H on metal", "hydrogen": [{"nearest_O_Å": 2.393, "its_metals": "Ga at 1.56 Å (3 O), Ga at 2.12 Å (4 O)", "Bader_charge_e": -0.42}]}, "end_over_the_start_eV": {"r²SCAN": -0.11, "HSE06": -0.11, "DD-PBE0": -0.1, "HISS": -0.05, "HSE06, relaxed": -0.11}, "barrier_eV": {"r²SCAN": 0.38, "HSE06": 0.36, "DD-PBE0": 0.37, "HISS": 0.4, "HSE06, relaxed": 0.36}, "barrier's_range_across_methods": {"eV": 0.04, "percent_of_their_mean": 12}, "zero-point_change_eV": -0.02, "rates": {"100 °C": {"prefactor_THz": 45.0, "log10_of_the_rate_per_second": {"r²SCAN": 8.5, "HSE06": 8.7, "DD-PBE0": 8.6, "HISS": 8.2, "HSE06, relaxed": 8.8}, "range_in_decades": 0.6, "H's_rate_over_D's": 0.9}, "250 °C": {"prefactor_THz": 50.0, "log10_of_the_rate_per_second": {"r²SCAN": 10.0, "HSE06": 10.2, "DD-PBE0": 10.1, "HISS": 9.8, "HSE06, relaxed": 10.3}, "range_in_decades": 0.4, "H's_rate_over_D's": 0.9}, "400 °C": {"prefactor_THz": 53.0, "log10_of_the_rate_per_second": {"r²SCAN": 10.9, "HSE06": 11.0, "DD-PBE0": 10.9, "HISS": 10.7, "HSE06, relaxed": 11.0}, "range_in_decades": 0.3, "H's_rate_over_D's": 1.0}}}, {"hop": "H moves among the metals", "saddles_on_the_way": 2, "H_moves_Å": [3.25], "film's_change": {"furthest_move": "O by 0.79 Å", "move_over_0.5_Å": "2 O, 1 Zn and 1 Ga", "bonds_broken": "2 Ga–O", "bonds_made": "1 In–O and 2 Ga–O"}, "saddle": {"its_unstable_mode_moves_most": "H", "hydrogen": [{"nearest_O_Å": 2.241, "its_metals": "Ga at 1.53 Å (3 O)", "Bader_charge_e": -0.38}], "atoms_within_3.5_Å_of_the_moving_H_xyz": "H 0.00 0.00 0.00; Ga 0.81 -0.30 1.27; Ga 0.31 0.42 -2.15; O -0.47 -1.19 -1.84; O -1.84 -0.90 1.10; O 0.83 1.64 1.76; O 2.40 -0.85 0.54; Ga -1.69 -1.93 -0.44; O 0.39 2.18 -1.42; Ga 1.06 2.70 0.22; O 2.13 0.16 -2.11; O -2.01 2.01 1.07; O 1.17 -0.70 3.04; Ga -0.79 2.09 2.49", "imaginary_wavenumber_cm⁻¹": 59}, "end": {"hydrogen_is": "H on metal", "hydrogen": [{"nearest_O_Å": 2.314, "its_metals": "Ga at 1.53 Å (3 O), Ga at 1.99 Å (5 O)", "Bader_charge_e": -0.38}]}, "end_over_the_start_eV": {"r²SCAN": 0.32, "HSE06": 0.3, "DD-PBE0": 0.3, "HISS": 0.3, "HSE06, relaxed": 0.3}, "barrier_eV": {"r²SCAN": 0.56, "HSE06": 0.58, "DD-PBE0": 0.59, "HISS": 0.63, "HSE06, relaxed": 0.58}, "barrier's_range_across_methods": {"eV": 0.07, "percent_of_their_mean": 11}, "zero-point_change_eV": -0.03, "rates": {"100 °C": {"prefactor_THz": 9.5, "log10_of_the_rate_per_second": {"r²SCAN": 5.4, "HSE06": 5.2, "DD-PBE0": 5.0, "HISS": 4.5, "HSE06, relaxed": 5.1}, "range_in_decades": 0.9, "H's_rate_over_D's": 1.0}, "250 °C": {"prefactor_THz": 8.8, "log10_of_the_rate_per_second": {"r²SCAN": 7.6, "HSE06": 7.4, "DD-PBE0": 7.2, "HISS": 6.9, "HSE06, relaxed": 7.3}, "range_in_decades": 0.6, "H's_rate_over_D's": 1.0}, "400 °C": {"prefactor_THz": 8.7, "log10_of_the_rate_per_second": {"r²SCAN": 8.7, "HSE06": 8.6, "DD-PBE0": 8.5, "HISS": 8.2, "HSE06, relaxed": 8.6}, "range_in_decades": 0.5, "H's_rate_over_D's": 1.0}}}]}], "note_on_the_runs": "A run of rough relaxations has up to four, with the time of all and the steps of the longest.", "run_times": ["rough r²SCAN relaxations of a search, in our DFT code, 11 runs (175 atoms): 90 to 398 s each on 8 vCPUs (AMD EPYC, Intel Xeon).", "rough r²SCAN bands, with their saddles and descents, in our DFT code, 50 runs (175 atoms): 88 to 3,543 s each on 8 vCPUs (AMD EPYC, Intel Xeon).", "a rough r²SCAN saddle and its descents, in our DFT code (175 atoms): 338 s on 4 vCPUs (AMD EPYC).", "r²SCAN saddle search and single point, in our DFT code, 7 runs (175 atoms): 192 to 691 s each on 8 vCPUs (AMD EPYC, AMD EPYC 9755).", "single points in HSE06, DD-PBE0, HISS, with the search for lower states, in our DFT code, 12 runs (175 atoms): 39 to 74 s each on one H100.", "HSE06 saddle search and single point, in our DFT code, 6 runs (175 atoms): 25 to 35 s each on one H100.", "r²SCAN relaxation and single point, in our DFT code, 6 runs (175 atoms): 167 to 395 s each on 8 vCPUs (AMD EPYC, AMD EPYC 9755, Intel Xeon).", "HSE06 relaxation and single point, in our DFT code, 6 runs (175 atoms): 24 to 37 s each on one H100.", "the whole cell's rough r²SCAN force constants, by finite differences, in our DFT code, 11 runs (175 atoms): 185 to 237 s each on one H100.", "single points in r²SCAN, HSE06, DD-PBE0, HISS, with the search for lower states, in our DFT code, 6 runs (175 atoms): 44 to 62 s each on one H100."]}